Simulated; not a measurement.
{"series": "Wet etching by HF, with 3 further water molecules: Si–CH₂SiH₃, with OH or F on the centre", "what_changes": "the number of F groups on the centre", "about": "These values are gathered from the members' own records, and the series may have further members that aren't given here. A pair of members is compared in the methods that have both. The methods disagree on it if two put it in opposite orders, each by more than any stated margin, and it's otherwise too close to tell if one is within that margin. Signs are counted likewise. A percentage is null where the mean size is within the margin. Agreement between methods doesn't show that they're right.", "quantities": [{"quantity": "the free-energy barrier at 25 °C, in kJ/mol, as the largest rise from the separate reactants, their complex or an intermediate", "methods_and_checks": ["Each cluster is a free molecule, whose name gives the bond that breaks after a dash, or as atoms 1 and 2 of its SMILES, and one step's rate isn't a film's etch rate. The functionals' values are def2-TZVPD single points by PySCF 2.15.1, in SMD water unless another continuum is named, on B3LYP-D4's structures, which a learned potential proposed, and with B3LYP-D4's vibrations. Any CCSD(T) is Psi4 1.11's DLPNO, with MP2's correction to the basis limit and ωB97M-V's solvation. The separate reactants are the cluster alone, and the etchant with its waters, each at 1 mol/L but for water, which is pure. Every method's barrier is along the path whose top is the lowest found by ωB97M-V, though it may start from a minimum beside that path, and every method's highest free energy is on that same path, which needn't be the lowest by the other methods. These calculations missed their check against measurements. ωB97M-V's barriers are 13 kJ/mol (17%) off on average for molecules in water, and order 49 of 53 clearly different pairs rightly, but its differences are about as far off as the measured ones are large. Against films' etch rates it's 27 kJ/mol (30%) off for Si, Ge and their compounds, and 44 (54%) too low for metals' oxides. It orders only 24 of 35 clear pairs of films rightly, and wrongly makes nitride faster than silica in dilute HF, and Ge slower than Si in H₂O₂."], "members": [{"member": "Si(OH)₃–CH₂SiH₃", "note": "Dissociative.", "ωB97M-V": 156.4, "PBE0-D3(BJ)": 148.8, "r²SCAN-D4": 137.4, "LC-ωPBE-D3(BJ)": 157.5, "CCSD(T)": 166.7, "ωB97M-V in C-PCM": 162.3}, {"member": "Si(OH)₂F–CH₂SiH₃", "note": "Direct.", "ωB97M-V": 152.7, "PBE0-D3(BJ)": 155.4, "r²SCAN-D4": 138.7, "LC-ωPBE-D3(BJ)": 155.8, "CCSD(T)": 162.8, "ωB97M-V in C-PCM": 162.7}, {"member": "Si(OH)F₂–CH₂SiH₃", "note": "Associative.", "ωB97M-V": 146.4, "PBE0-D3(BJ)": 144.9, "r²SCAN-D4": 131.0, "LC-ωPBE-D3(BJ)": 147.6, "CCSD(T)": 156.4, "ωB97M-V in C-PCM": 152.9}, {"member": "SiF₃–CH₂SiH₃", "note": "Associative.", "ωB97M-V": 141.4, "PBE0-D3(BJ)": 139.4, "r²SCAN-D4": 126.0, "LC-ωPBE-D3(BJ)": 141.4, "CCSD(T)": 152.5, "ωB97M-V in C-PCM": 147.7}], "agreement": {"margin": 4.0, "all methods": {"on_each_member's_sign": {"agree": 4, "disagree": 0}, "on_each_pair's_order": {"agree": 3, "disagree": 0, "too_close_to_tell": 3}}, "PBE0-D3(BJ) against ωB97M-V": {"on_each_member's_sign": {"agree": 4, "disagree": 0}, "on_each_pair's_order": {"agree": 4, "disagree": 0, "too_close_to_tell": 2}, "mean_difference": -2.1, "mean_absolute_difference_as_percent_of_the_mean_size": 2.3, "mean_absolute_difference_in_changes_between_members_as_percent_of_their_mean_size": 61.2}, "r²SCAN-D4 against ωB97M-V": {"on_each_member's_sign": {"agree": 4, "disagree": 0}, "on_each_pair's_order": {"agree": 5, "disagree": 0, "too_close_to_tell": 1}, "mean_difference": -16.0, "mean_absolute_difference_as_percent_of_the_mean_size": 10.7, "mean_absolute_difference_in_changes_between_members_as_percent_of_their_mean_size": 29.2}, "LC-ωPBE-D3(BJ) against ωB97M-V": {"on_each_member's_sign": {"agree": 4, "disagree": 0}, "on_each_pair's_order": {"agree": 5, "disagree": 0, "too_close_to_tell": 1}, "mean_difference": 1.35, "mean_absolute_difference_as_percent_of_the_mean_size": 0.9, "mean_absolute_difference_in_changes_between_members_as_percent_of_their_mean_size": 18.3}, "CCSD(T) against ωB97M-V": {"on_each_member's_sign": {"agree": 4, "disagree": 0}, "on_each_pair's_order": {"agree": 4, "disagree": 0, "too_close_to_tell": 2}, "mean_difference": 10.4, "mean_absolute_difference_as_percent_of_the_mean_size": 7.0, "mean_absolute_difference_in_changes_between_members_as_percent_of_their_mean_size": 6.8}, "ωB97M-V in C-PCM against ωB97M-V": {"on_each_member's_sign": {"agree": 4, "disagree": 0}, "on_each_pair's_order": {"agree": 5, "disagree": 0, "too_close_to_tell": 1}, "mean_difference": 7.17, "mean_absolute_difference_as_percent_of_the_mean_size": 4.8, "mean_absolute_difference_in_changes_between_members_as_percent_of_their_mean_size": 24.4}}}, {"quantity": "the path's highest free energy above the separate reactants at 25 °C, in kJ/mol", "methods_and_checks": ["Each cluster is a free molecule, whose name gives the bond that breaks after a dash, or as atoms 1 and 2 of its SMILES, and one step's rate isn't a film's etch rate. The functionals' values are def2-TZVPD single points by PySCF 2.15.1, in SMD water unless another continuum is named, on B3LYP-D4's structures, which a learned potential proposed, and with B3LYP-D4's vibrations. Any CCSD(T) is Psi4 1.11's DLPNO, with MP2's correction to the basis limit and ωB97M-V's solvation. The separate reactants are the cluster alone, and the etchant with its waters, each at 1 mol/L but for water, which is pure. Every method's barrier is along the path whose top is the lowest found by ωB97M-V, though it may start from a minimum beside that path, and every method's highest free energy is on that same path, which needn't be the lowest by the other methods. These calculations missed their check against measurements. ωB97M-V's barriers are 13 kJ/mol (17%) off on average for molecules in water, and order 49 of 53 clearly different pairs rightly, but its differences are about as far off as the measured ones are large. Against films' etch rates it's 27 kJ/mol (30%) off for Si, Ge and their compounds, and 44 (54%) too low for metals' oxides. It orders only 24 of 35 clear pairs of films rightly, and wrongly makes nitride faster than silica in dilute HF, and Ge slower than Si in H₂O₂."], "members": [{"member": "Si(OH)₃–CH₂SiH₃", "ωB97M-V": 156.4, "PBE0-D3(BJ)": 148.8, "r²SCAN-D4": 137.4, "LC-ωPBE-D3(BJ)": 157.5, "CCSD(T)": 166.7, "ωB97M-V in C-PCM": 162.3}, {"member": "Si(OH)₂F–CH₂SiH₃", "ωB97M-V": 152.7, "PBE0-D3(BJ)": 155.4, "r²SCAN-D4": 138.7, "LC-ωPBE-D3(BJ)": 155.8, "CCSD(T)": 162.8, "ωB97M-V in C-PCM": 162.7}, {"member": "Si(OH)F₂–CH₂SiH₃", "ωB97M-V": 146.4, "PBE0-D3(BJ)": 144.9, "r²SCAN-D4": 131.0, "LC-ωPBE-D3(BJ)": 147.6, "CCSD(T)": 156.4, "ωB97M-V in C-PCM": 152.9}, {"member": "SiF₃–CH₂SiH₃", "ωB97M-V": 141.4, "PBE0-D3(BJ)": 139.4, "r²SCAN-D4": 126.0, "LC-ωPBE-D3(BJ)": 141.4, "CCSD(T)": 152.5, "ωB97M-V in C-PCM": 147.7}], "agreement": {"margin": 4.0, "all methods": {"on_each_member's_sign": {"agree": 4, "disagree": 0}, "on_each_pair's_order": {"agree": 3, "disagree": 0, "too_close_to_tell": 3}}, "PBE0-D3(BJ) against ωB97M-V": {"on_each_member's_sign": {"agree": 4, "disagree": 0}, "on_each_pair's_order": {"agree": 4, "disagree": 0, "too_close_to_tell": 2}, "mean_difference": -2.1, "mean_absolute_difference_as_percent_of_the_mean_size": 2.3, "mean_absolute_difference_in_changes_between_members_as_percent_of_their_mean_size": 61.2}, "r²SCAN-D4 against ωB97M-V": {"on_each_member's_sign": {"agree": 4, "disagree": 0}, "on_each_pair's_order": {"agree": 5, "disagree": 0, "too_close_to_tell": 1}, "mean_difference": -16.0, "mean_absolute_difference_as_percent_of_the_mean_size": 10.7, "mean_absolute_difference_in_changes_between_members_as_percent_of_their_mean_size": 29.2}, "LC-ωPBE-D3(BJ) against ωB97M-V": {"on_each_member's_sign": {"agree": 4, "disagree": 0}, "on_each_pair's_order": {"agree": 5, "disagree": 0, "too_close_to_tell": 1}, "mean_difference": 1.35, "mean_absolute_difference_as_percent_of_the_mean_size": 0.9, "mean_absolute_difference_in_changes_between_members_as_percent_of_their_mean_size": 18.3}, "CCSD(T) against ωB97M-V": {"on_each_member's_sign": {"agree": 4, "disagree": 0}, "on_each_pair's_order": {"agree": 4, "disagree": 0, "too_close_to_tell": 2}, "mean_difference": 10.4, "mean_absolute_difference_as_percent_of_the_mean_size": 7.0, "mean_absolute_difference_in_changes_between_members_as_percent_of_their_mean_size": 6.8}, "ωB97M-V in C-PCM against ωB97M-V": {"on_each_member's_sign": {"agree": 4, "disagree": 0}, "on_each_pair's_order": {"agree": 5, "disagree": 0, "too_close_to_tell": 1}, "mean_difference": 7.17, "mean_absolute_difference_as_percent_of_the_mean_size": 4.8, "mean_absolute_difference_in_changes_between_members_as_percent_of_their_mean_size": 24.4}}}, {"quantity": "the free energy of the whole reaction with the neutral reagent, between separate molecules with no explicit water at 25 °C, in kJ/mol", "methods_and_checks": ["Each cluster is a free molecule, whose name gives the bond that breaks after a dash, or as atoms 1 and 2 of its SMILES, and one step's rate isn't a film's etch rate. The functionals' values are def2-TZVPD single points by PySCF 2.15.1, in SMD water unless another continuum is named, on B3LYP-D4's structures, which a learned potential proposed, and with B3LYP-D4's vibrations. Any CCSD(T) is Psi4 1.11's DLPNO, with MP2's correction to the basis limit and ωB97M-V's solvation. The separate reactants are the cluster alone, and the etchant with its waters, each at 1 mol/L but for water, which is pure.", "Against eight measured equilibria, ωB97M-V's net reactions are 28 kJ/mol (109%) too favourable for the four in which HF replaces a borate's OH, and 6 (47%) off on average for the rest.", "Against the NBS tables (Wagman et al., J. Phys. Chem. Ref. Data 11, Suppl. 2, 1982), ωB97M-V in SMD hydrates a lone HF 14 kJ/mol (43%) too weakly, and a water 4 kJ/mol (16%) too strongly, which by itself makes the side with HF too high."], "members": [{"member": "Si(OH)₃–CH₂SiH₃", "ωB97M-V": -129.9, "PBE0-D3(BJ)": -123.0, "r²SCAN-D4": -136.6, "LC-ωPBE-D3(BJ)": -122.5, "CCSD(T)": -131.2, "ωB97M-V in C-PCM": -133.5}, {"member": "Si(OH)₂F–CH₂SiH₃", "ωB97M-V": -119.5, "PBE0-D3(BJ)": -113.0, "r²SCAN-D4": -127.0, "LC-ωPBE-D3(BJ)": -111.5, "CCSD(T)": -122.2, "ωB97M-V in C-PCM": -123.0}, {"member": "Si(OH)F₂–CH₂SiH₃", "ωB97M-V": -108.7, "PBE0-D3(BJ)": -102.5, "r²SCAN-D4": -116.5, "LC-ωPBE-D3(BJ)": -100.4, "CCSD(T)": -113.0, "ωB97M-V in C-PCM": -112.9}, {"member": "SiF₃–CH₂SiH₃", "ωB97M-V": -93.4, "PBE0-D3(BJ)": -87.0, "r²SCAN-D4": -101.4, "LC-ωPBE-D3(BJ)": -84.6, "CCSD(T)": -98.6, "ωB97M-V in C-PCM": -98.2}], "agreement": {"margin": 4.0, "all methods": {"on_each_member's_sign": {"agree": 4, "disagree": 0}, "on_each_pair's_order": {"agree": 6, "disagree": 0}}, "PBE0-D3(BJ) against ωB97M-V": {"on_each_member's_sign": {"agree": 4, "disagree": 0}, "on_each_pair's_order": {"agree": 6, "disagree": 0}, "mean_difference": 6.5, "mean_absolute_difference_as_percent_of_the_mean_size": 5.8, "mean_absolute_difference_in_changes_between_members_as_percent_of_their_mean_size": 1.8}, "r²SCAN-D4 against ωB97M-V": {"on_each_member's_sign": {"agree": 4, "disagree": 0}, "on_each_pair's_order": {"agree": 6, "disagree": 0}, "mean_difference": -7.5, "mean_absolute_difference_as_percent_of_the_mean_size": 6.6, "mean_absolute_difference_in_changes_between_members_as_percent_of_their_mean_size": 3.5}, "LC-ωPBE-D3(BJ) against ωB97M-V": {"on_each_member's_sign": {"agree": 4, "disagree": 0}, "on_each_pair's_order": {"agree": 6, "disagree": 0}, "mean_difference": 8.13, "mean_absolute_difference_as_percent_of_the_mean_size": 7.2, "mean_absolute_difference_in_changes_between_members_as_percent_of_their_mean_size": 3.7}, "CCSD(T) against ωB97M-V": {"on_each_member's_sign": {"agree": 4, "disagree": 0}, "on_each_pair's_order": {"agree": 6, "disagree": 0}, "mean_difference": -3.37, "mean_absolute_difference_as_percent_of_the_mean_size": 3.0, "mean_absolute_difference_in_changes_between_members_as_percent_of_their_mean_size": 11.1}, "ωB97M-V in C-PCM against ωB97M-V": {"on_each_member's_sign": {"agree": 4, "disagree": 0}, "on_each_pair's_order": {"agree": 6, "disagree": 0}, "mean_difference": -4.02, "mean_absolute_difference_as_percent_of_the_mean_size": 3.6, "mean_absolute_difference_in_changes_between_members_as_percent_of_their_mean_size": 3.7}}}]}